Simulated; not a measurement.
{"what": "the Si 2p and O 1s XPS lines at a defect", "defect": "interstitial H", "place": "0.1 Å into the Si from interface 2, Si(001) under SiO₂", "stack": "SiO₂ on Si(001) (model 2)", "series": ["XPS lines: interstitial H in a stack of SiO₂ on Si(001) (model 2), by its depth at interface 2, Si(001) under SiO₂"], "model": "The clean cell has 257 atoms and is 12.2 × 12.2 Å in the plane. It repeats 18 Å of Si and 12 Å of amorphous SiO₂, with no vacuum. In the plane the Si has r²SCAN's lattice constant (a = 5.444 Å). The film is one small, fully bonded network of about 2.2 g/cm³, which stands in for the glass. The channel's atoms with one, two and three bonds to O number 5, 4 and 3 at interface 1, and 3, 4 and 5 at interface 2. The cell is one of 48 networks that were annealed by switching bonds under a model of springs, with six H atoms on chosen sorts of site. The learned potential PET-MAD relaxed the lowest, and r²SCAN chose among eight for a low energy, a clean gap, a small field in the channel and a usual density. The cell was aged until 47 anneals and pushes with PET-MAD proposed nothing that r²SCAN put 0.01 eV lower. r²SCAN then relaxed its atoms and its period. A real interface has many local structures, and this is only one.", "method": "XPS binding energies by ΔSCF in VASP 6.6.1, with plane waves to 420 eV and PAW potentials, in the screened hybrid HSE06, the meta-GGA r²SCAN and the GGA PBEsol, each self-consistent. A binding energy is the total energy with one core electron taken from one atom, less the ground state's, with the atoms held. The valence electrons relax about the hole. The hole is spherical and has no spin, and the other core electrons are frozen, so there are no multiplets, spin–orbit splittings, satellites or widths. The structures were relaxed beforehand in our DFT code's HSE06. The runs have the one k-point (¼, ¼, ¼). The electron leaves the cell, and the hole's periodic images are removed by this study's own solution of Komsa and Pasquarello's model, with the layers' calculated optical permittivities. That leaves a lone hole at its nearest interface, with the thick layer on each side going on for ever, and with any layer of under 8.5 Å between them as it is. No layer has free carriers. The defect has the lowest form that a search found near its site, from starts that were built by rule or proposed by learned potentials. It's named as it was built, and its bonds show what it became. Only a few of the added and near atoms have a hole. Most near ones were picked for a bond to an added atom or for the largest change of their potential in our DFT code, so they aren't typical. Each charge has the spin that a search for lower electronic states found in our DFT code, and keeps it with the hole. Of the charges that stayed at the defect, those given are up to three that HSE06 has lowest as the Fermi level crosses the gap of Si, with the one at its top, and the neutral one of a bare O vacancy. None under −4 was tried, and those over +4 only for some impurities and added protons. The defect's own images are removed by that model too, with static permittivities, and its cell is lined up with the clean stack at the far atoms. The PAW files are H, O and Si_GW. VASP's warning from BRMIX comes once, as a charged cell's run starts from neutral atoms' densities, and is harmless there. Where mixing didn't settle, a run went on by direct minimisation, and any error from FEXCP is that first try's.", "known_errors": "Against measurements, this study's HSE06 values (r²SCAN's at metals) were off on average by 0.32 eV (28.4%) in 55 shifts of atoms at interfaces or defects (with the right sign in 50 of the 51 of 0.3 eV or more), 0.33 eV (12.1%) in 16 shifts between layers (with the right sign in 16 of the 16 of 0.3 eV or more) and 0.42 eV (42% of a typical shift of 1 eV) in 38 lines counted from another element's or from a metal's Fermi level. Our marks are 25% with nine right signs in ten for each of the first two groups, and 0.5 eV for the third. By those, the first misses. Without GeO₂'s values, whose miss led us to change Ge's PAW file, the first group was 0.29 eV (26.6%) off, and the first misses. 49 more measured values have no calculated one. A measured peak's assignment to a bonding is itself often inferred, and some were measured on another shell, as Ga's and Ge's 3d. Of the shifts in the first two groups, Si's 36 were 0.20 eV (10.8%) off; O's 12 were 0.50 eV (32.1%) off. As a test of the frozen core, HSE06's shifts between gas molecules were set against all-electron ΔSCF in PySCF: Si 2p was, on average over 5 shifts, 0.26 eV (12%) too large; O 1s was, on average over 15 shifts, 0.02 eV (1%) off. In r²SCAN, a cell of twice the area moved six shifts in three clean stacks by up to 0.04 eV (4% of a shift of 1 eV), and a 4 × 4 mesh of k-points by up to 0.01. A shift between two layers includes this model's interface dipole. Its error can only be judged from the band offsets, which have the functional's own error too. In our DFT code's HSE06 its barrier for holes from Si into amorphous SiO₂, as a mean over its interfaces, is 0.73 eV (16%) under the median of 4 laboratories' measurements. Over this study's defects the size checks average 0.02, 0.03 and 0.07 eV at charges 0, ±1 and ±2 (about 9, 3 and 6% of the initial-state changes), though far-reaching forms have none. At ±3 and ±4, where few have one, the correction for the defect's images averages 0.4 eV (25%). No higher charge has one, so those are the least sure. ", "notes": ["An unpaired electron splits the lines of the atoms that it lies on, and the values are of the mean.", "No value is given where the hole pulls an empty level under the filled ones, and draws electrons into it, which sudden photoemission need not do. That is so in HSE06, r²SCAN and PBEsol for Si173 in charge +1, and in r²SCAN and PBEsol for Si159 in charge +1 and Si173 in charge 0.", "No value is given where it wasn't run, as r²SCAN's hole had drawn electrons into an empty level. That is so in HSE06 for Si173 in charge 0."], "conventions": "A shift is positive where the binding energy is higher, and counts from a layer's mean line in the clean stack: Si 2p from that of the Si and O 1s from that of the amorphous SiO₂. A mean line is that of the layer's regular inner atoms, with their mean initial state and the mean screening of up to three of them. A shift's initial-state part is that of the core's Kohn–Sham level in the ground state, and its final-state part is the rest, which comes from how the hole is screened. Each binding energy is calculated as a difference from the same line in a gas, and put on an absolute scale by the measured Si 2p at 107.3 eV in SiH₄ (as given in Ozaki, arXiv:1607.05544, 2016) and O 1s at 539.9 eV in H₂O (as given in Huang, J. Chem. Theory Comput., 20, 7990, 2024). A shift uses no measured value. The valence edge of Si is its bulk's, at the layer's middle in the clean stack, in each functional's own bands, and a crystal's includes spin–orbit coupling. Its distance from this cell's last filled level is our DFT code's, with r²SCAN's for PBEsol. A measurement from the Fermi level is higher by that level's height over the edge. An IAO charge is an atom's charge in our DFT code's intrinsic atomic orbitals, in HSE06, without the hole. Atoms keep their numbers in the clean stack. A depth counts from the plane that divides two layers, which an interface's own atoms can lie on either side of. Both interfaces are Si(001) under SiO₂. Added atoms follow the last. A change is an atom's binding energy with the defect, less its own in the clean stack. Places in Å count from the defect's centre, with z across the layers. A size check is what a cell of twice the area, relaxed again, would add to a line's initial-state part, going by the potential at that atom in our DFT code's HSE06. The values don't include it.", "mean_lines_of_the_clean_stack": [{"line": "Si 2p", "layer": "Si", "inner_atoms": 90, "of_which_a_hole_counts_in_the_mean": 1, "shift_eV": "the zero", "Si 2p binding energy from the valence edge of Si, eV": {"HSE06": 99.14, "r²SCAN": 99.29, "PBEsol": 99.61}, "standard_deviation_of_their_initial_state_shifts_in_PBEsol_eV": 0.09, "slope_of_the_layer's_initial_state_shifts_along_z_in_PBEsol_eV_per_nm": -0.01, "part of the line that is screening by the other layers, in the continuum model, eV": 0.02}, {"line": "Si 2p", "layer": "amorphous SiO₂", "inner_atoms": 15, "of_which_a_hole_counts_in_the_mean": 3, "shift_eV": {"HSE06": 4.08, "r²SCAN": 4.19, "PBEsol": 3.8}, "Si 2p binding energy from the valence edge of Si, eV": {"HSE06": 103.22, "r²SCAN": 103.48, "PBEsol": 103.42}, "standard_deviation_of_their_initial_state_shifts_in_PBEsol_eV": 0.16, "slope_of_the_layer's_initial_state_shifts_along_z_in_PBEsol_eV_per_nm": 0.08, "part of the line that is screening by the other layers, in the continuum model, eV": -0.25}, {"line": "O 1s", "layer": "amorphous SiO₂", "inner_atoms": 32, "of_which_a_hole_counts_in_the_mean": 3, "shift_eV": "the zero", "O 1s binding energy from the valence edge of Si, eV": {"HSE06": 532.24, "r²SCAN": 532.57, "PBEsol": 532.74}, "standard_deviation_of_their_initial_state_shifts_in_PBEsol_eV": 0.11, "slope_of_the_layer's_initial_state_shifts_along_z_in_PBEsol_eV_per_nm": 0.08, "part of the line that is screening by the other layers, in the continuum model, eV": -0.23}], "the_same_atoms_in_the_clean_stack": [{"atom": "Si173", "place": "0.6 Å into the Si from interface 2", "bonds_angstrom": {"Si16": 2.381, "Si17": 2.4, "Si165": 2.471, "Si159": 2.473}, "iao_charge": -0.17, "Si 2p shift, eV": {"HSE06": 0.37, "r²SCAN": 0.34, "PBEsol": 0.32}, "parts_of_PBEsol's_shift_eV": {"initial_state": 0.25, "final_state": 0.07}}, {"atom": "Si159", "place": "0.3 Å into the amorphous SiO₂ from interface 2", "bonds_angstrom": {"O252": 1.643, "O178": 1.659, "Si169": 2.313, "Si173": 2.473}, "iao_charge": 1.06, "Si 2p shift, eV": {"HSE06": 1.95, "r²SCAN": 1.98, "PBEsol": 1.78}, "parts_of_PBEsol's_shift_eV": {"initial_state": 1.09, "final_state": 0.69}}, {"atom": "O252", "place": "1.4 Å into the amorphous SiO₂ from interface 2", "bonds_angstrom": {"Si152": 1.617, "Si159": 1.643}, "bond_angles_degrees": [137], "iao_charge": -0.91, "O 1s shift, eV": {"HSE06": -0.74, "r²SCAN": -0.74, "PBEsol": -0.76}, "parts_of_PBEsol's_shift_eV": {"initial_state": 0.15, "final_state": -0.91}}], "with_the_defect": [{"charge": "+1", "net_spin_moment_mu_B": 0, "Fermi levels at which our DFT code's HSE06 has it lowest of the charges that stayed at the defect, in eV over the valence edge of Si where that layer comes nearest, in a gap of 1.13 eV": [0.0], "place": "0.3 Å into the Si from interface 2", "new_bonds_angstrom": {"Si159–H258": 1.69, "Si173–H258": 1.66}, "broken_bonds_angstrom": {"Si159–Si173": 3.33}, "atoms_with_a_hole": [{"atom": "Si173", "which": "bonded to the added H", "place": "0.7 Å into the Si from interface 2", "bonds_angstrom": {"H258": 1.658, "Si17": 2.358, "Si16": 2.379, "Si165": 2.493}, "iao_charge": 0.13, "size_check_eV": 0.0}, {"atom": "Si159", "which": "bonded to the added H", "place": "0.4 Å into the amorphous SiO₂ from interface 2", "bonds_angstrom": {"O252": 1.604, "O178": 1.618, "H258": 1.689, "Si169": 2.264}, "iao_charge": 1.29, "Si 2p shift, eV": {"HSE06": 2.97}, "change_eV": {"HSE06": 1.02}, "size_check_eV": 0.0}, {"atom": "O252", "which": "2.6 Å from the defect's centre", "place": "1.5 Å into the amorphous SiO₂ from interface 2", "bonds_angstrom": {"Si159": 1.604, "Si152": 1.634}, "bond_angles_degrees": [137], "iao_charge": -0.9, "O 1s shift, eV": {"HSE06": 0.21, "r²SCAN": 0.14, "PBEsol": 0.0}, "parts_of_PBEsol's_shift_eV": {"initial_state": 0.97, "final_state": -0.97}, "change_eV": {"HSE06": 0.95, "r²SCAN": 0.88, "PBEsol": 0.76}, "parts_of_PBEsol's_change_eV": {"initial_state": 0.82, "final_state": -0.06}, "size_check_eV": -0.02}], "near_atoms_angstrom": {"H258": [0.0, 0.0, 0.0], "Si173": [-1.58, -0.32, 0.41], "Si159": [1.52, 0.23, -0.71], "O252": [1.24, 1.43, -1.73], "O178": [1.83, -1.17, -1.47], "Si16": [-0.95, -2.2, 1.72], "O195": [-0.82, 2.7, -0.89], "O137": [-0.33, -2.95, 0.38], "Si169": [2.79, 0.66, 1.11], "Si165": [-2.58, -0.06, -1.86], "Si17": [-2.19, 1.28, 2.03], "Si152": [0.57, 2.92, -1.67], "Si19": [1.65, 2.36, 2.19], "O196": [-1.68, -0.37, -3.19], "Si20": [2.76, -1.38, 2.22], "O242": [-2.95, 1.52, -1.9], "Si28": [-0.32, 1.82, 3.37]}, "PBEsol's initial-state changes of the near atoms' lines, with no hole, eV": {"Si173 2p": 1.02, "Si159 2p": 0.94, "O252 1s": 0.82, "O178 1s": 0.78, "Si16 2p": 0.4, "O195 1s": 0.41, "O137 1s": 0.39, "Si169 2p": 0.6, "Si165 2p": 0.51, "Si17 2p": 0.28, "Si152 2p": 0.5, "Si19 2p": 0.45, "O196 1s": 0.55, "Si20 2p": 0.38, "O242 1s": 0.41, "Si28 2p": 0.39}}, {"charge": "0", "net_spin_moment_mu_B": 1, "hirshfeld_spins_in_dft's_HSE06": {"Si173": 0.54}, "place": "0.1 Å into the Si from interface 2", "new_bonds_angstrom": {"Si159–H258": 1.5}, "broken_bonds_angstrom": {"Si159–Si173": 3.77}, "atoms_with_a_hole": [{"atom": "Si173", "which": "2.3 Å from the defect's centre", "place": "0.8 Å into the Si from interface 2", "bonds_angstrom": {"Si17": 2.31, "Si16": 2.342, "Si165": 2.437}, "bond_angles_degrees": [103, 120, 136], "iao_charge": -0.12, "size_check_eV": 0.0}, {"atom": "Si159", "which": "bonded to the added H", "place": "0.5 Å into the amorphous SiO₂ from interface 2", "bonds_angstrom": {"H258": 1.497, "O252": 1.638, "O178": 1.639, "Si169": 2.277}, "iao_charge": 1.17, "Si 2p shift, eV": {"HSE06": 1.86, "r²SCAN": 1.91, "PBEsol": 1.66}, "parts_of_PBEsol's_shift_eV": {"initial_state": 0.75, "final_state": 0.91}, "change_eV": {"HSE06": -0.09, "r²SCAN": -0.07, "PBEsol": -0.12}, "parts_of_PBEsol's_change_eV": {"initial_state": -0.34, "final_state": 0.22}, "size_check_eV": -0.03}, {"atom": "O252", "which": "2.6 Å from the defect's centre", "place": "1.5 Å into the amorphous SiO₂ from interface 2", "bonds_angstrom": {"Si152": 1.62, "Si159": 1.638}, "bond_angles_degrees": [133], "iao_charge": -0.91, "O 1s shift, eV": {"HSE06": -0.58, "r²SCAN": -0.57, "PBEsol": -0.61}, "parts_of_PBEsol's_shift_eV": {"initial_state": 0.18, "final_state": -0.79}, "change_eV": {"HSE06": 0.16, "r²SCAN": 0.16, "PBEsol": 0.15}, "parts_of_PBEsol's_change_eV": {"initial_state": 0.03, "final_state": 0.12}, "size_check_eV": -0.03}], "near_atoms_angstrom": {"H258": [0.0, 0.0, 0.0], "Si159": [1.37, 0.28, -0.53], "Si173": [-2.13, -0.36, 0.7], "O178": [1.85, -1.08, -1.31], "O252": [1.28, 1.54, -1.58], "O137": [-0.4, -2.81, 0.58], "O195": [-0.83, 2.76, -0.72], "Si16": [-1.04, -2.05, 1.9], "Si169": [2.74, 0.77, 1.22], "Si165": [-2.69, 0.04, -1.63], "Si152": [0.57, 2.99, -1.48], "O196": [-1.76, -0.27, -2.96], "Si17": [-2.3, 1.35, 2.25], "Si19": [1.61, 2.44, 2.36], "Si20": [2.7, -1.23, 2.41], "O242": [-3.01, 1.64, -1.71], "Si135": [-2.43, 2.95, -0.93]}, "PBEsol's initial-state changes of the near atoms' lines, with no hole, eV": {"Si159 2p": -0.34, "Si173 2p": -0.12, "O178 1s": -0.02, "O252 1s": 0.03, "O137 1s": 0.02, "O195 1s": -0.03, "Si16 2p": -0.02, "Si169 2p": -0.03, "Si165 2p": 0.01, "Si152 2p": 0.02, "O196 1s": 0.09, "Si17 2p": -0.2, "Si19 2p": 0.12, "Si20 2p": 0.02, "O242 1s": -0.04, "Si135 2p": -0.08}}], "agreement_of_the_functionals_on_the_changes": {"margin": 0.1, "all methods": {"on_each_atom's_sign": {"agree": 2, "disagree": 0, "too_close_to_tell": 1}, "on_each_pair's_order": {"agree": 3, "disagree": 0}}, "r²SCAN against HSE06": {"on_each_atom's_sign": {"agree": 2, "disagree": 0, "too_close_to_tell": 1}, "on_each_pair's_order": {"agree": 3, "disagree": 0}, "mean_difference": -0.0167, "mean_absolute_difference_as_percent_of_the_mean_size": 7.5, "mean_absolute_difference_in_changes_between_atoms_as_percent_of_their_mean_size": 8.7}, "PBEsol against HSE06": {"on_each_atom's_sign": {"agree": 2, "disagree": 0, "too_close_to_tell": 1}, "on_each_pair's_order": {"agree": 3, "disagree": 0}, "mean_difference": -0.0767, "mean_absolute_difference_as_percent_of_the_mean_size": 19.2, "mean_absolute_difference_in_changes_between_atoms_as_percent_of_their_mean_size": 17.3}}, "median minutes for one hole on 32 CPUs, with each functional starting from the last one's orbitals": {"PBEsol": 4.9, "r²SCAN": 5.7, "HSE06": 23.5}, "run_times": ["single points of the ground state in VASP, in PBEsol, then r²SCAN, then HSE06, 3 runs (257 to 258 atoms): 2,098 to 5,031 s each on 32 vCPUs (AMD EPYC).", "single points with a core hole in VASP, in PBEsol, then r²SCAN, then HSE06, 15 runs (257 to 258 atoms): 1,223 to 6,835 s each on 32 vCPUs (AMD EPYC, Intel Xeon).", "single points with a core hole in VASP, in PBEsol, then r²SCAN (258 atoms): 875 s on 32 vCPUs (AMD EPYC)."]}